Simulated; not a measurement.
{"formula": "Ti8Al4C3O", "space_group": "P-3m1", "property": "electric field gradients and quadrupole couplings", "method": {"name": "r²SCAN", "program": "dft", "known_error": "In our tests on 74 crystals, 83 quadrupole couplings of various elements lay typically 10% from the measured ones, and within 25% four times in five, though small ones can be far off."}, "notes": ["The gradients are for atoms at rest. Vzz is the tensor's principal value of largest size. A coupling is the size of eQVzz/h, for the isotope's tabulated quadrupole moment Q (Stone, IAEA, INDC(NDS)-0833, 2021). A site's number counts its element's sites in the structure's order."], "structure": {"cell": {"a": 3.028, "c": 27.436}, "sites": [["Ti", "2d", "1/3", "2/3", 0.042], ["Ti", "2d", "1/3", "2/3", 0.2091], ["Ti", "2d", "1/3", "2/3", 0.5445], ["Ti", "2d", "1/3", "2/3", 0.7067], ["Al", "2d", "1/3", "2/3", 0.3763], ["Al", "2d", "1/3", "2/3", 0.8746], ["C", "1a", 0, 0, 0], ["C", "2c", 0, 0, 0.2509], ["O", "1b", 0, 0, 0.5]], "relaxed_in": "r²SCAN", "starting_structure": "a calculated one, made by putting other elements into a structure from the Materials Project or the Crystallography Open Database and relaxing it with the learned potential PET-OMat"}, "values": {"sites": {"Ti1": {"Vzz_1e21_V_per_m2": 2.6, "asymmetry": 0.0, "isotope": "49Ti", "quadrupole_coupling_size_MHz": 15.5, "highest_NQR_line_MHz": 3.33}, "Ti2": {"Vzz_1e21_V_per_m2": 2.6, "asymmetry": 0.0, "isotope": "49Ti", "quadrupole_coupling_size_MHz": 15.5, "highest_NQR_line_MHz": 3.33}, "Ti3": {"Vzz_1e21_V_per_m2": 0.05, "asymmetry": 0.0, "isotope": "49Ti", "quadrupole_coupling_size_MHz": 0.317, "highest_NQR_line_MHz": 0.068}, "Ti4": {"Vzz_1e21_V_per_m2": 2.77, "asymmetry": 0.0, "isotope": "49Ti", "quadrupole_coupling_size_MHz": 16.5, "highest_NQR_line_MHz": 3.54}, "Al1": {"Vzz_1e21_V_per_m2": -4.26, "asymmetry": 0.0, "Vzz_axis": "along c", "isotope": "27Al", "quadrupole_coupling_size_MHz": 15.1, "highest_NQR_line_MHz": 4.53}, "Al2": {"Vzz_1e21_V_per_m2": -4.42, "asymmetry": 0.0, "Vzz_axis": "along c", "isotope": "27Al", "quadrupole_coupling_size_MHz": 15.7, "highest_NQR_line_MHz": 4.7}, "C1": {"Vzz_1e21_V_per_m2": 0.32, "asymmetry": 0.0}, "C2": {"Vzz_1e21_V_per_m2": 0.33, "asymmetry": 0.0}, "O": {"Vzz_1e21_V_per_m2": -1.09, "asymmetry": 0.0, "isotope": "17O", "quadrupole_coupling_size_MHz": 0.676, "highest_NQR_line_MHz": 0.203}}}, "ground_state": {"method": "r²SCAN", "program": "dft", "energy_above_hull_meV_per_atom": 30, "magnetic_order": "none"}, "notes_on_the_results": {"notes": ["By Löwdin's projections, Al1's p orbital along the axis of Vzz holds 1.06 electrons, and the two across it 0.69 each on average; Al2's p orbital along the axis of Vzz holds 1.06 electrons, and the two across it 0.69 each on average. These counts move charge from anions to cations, so they compare only between sites with like neighbours, and to about 0.03 electron. In our tests such counts followed large changes of a gradient, but not always those of about 10%.", "At Ti1, Ti2, Ti3, Ti4, C1, C2 and O, a coarser mesh of k-points may change the gradient by up to a quarter, or by 0.04 × 10²¹ V/m² where it is small."]}, "run_times": {"this_property": ["r²SCAN single point with electric field gradients, 2 runs (16 atoms): 9 s (512 k-points) and 15 s (882 k-points) on 16 vCPUs (AMD EPYC).", "r²SCAN single point (16 atoms, 512 k-points): 10 s on 16 vCPUs (AMD EPYC).", "Together these used 9.1 vCPU-minutes."]}}